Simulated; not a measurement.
{"step": "SiCH3* + H* → CH4* + Si*", "face": "Cu(111)", "about": "Part of a network of reactions for the thermal atomic layer deposition of Cu on itself. The slab was cut from the crystal at rev-vdW-DF2's lattice (a = 3.608 Å), and is 6.2 Å thick, with its lowest 50% of atoms held. In rev-vdW-DF2's tests of this slab with Cl, CO and an adatom, a finer k-mesh than the energies' moved an energy of adsorption by up to 0.02 eV (1.4%), a wider cell (where the site was the same) by 0.03 eV (2.2%), and more held layers by 0.04 eV (3.0%), where the percentages are of those energies' mean size.", "method": "Plane-wave PAW DFT in our DFT code. rev-vdW-DF2 made the structures and vibrations, from starts that learned potentials proposed, and r²SCAN+rVV10, optB88-vdW and RPBE are single points on those structures. optB88-vdW is close kin to rev-vdW-DF2, so their agreement shows little, and RPBE has no dispersion, so it binds large fragments too weakly. A star marks what is adsorbed. Each fragment is alone in its cell on a clean face, where a film that grows is crowded and rough. Energies are electronic, with no zero-point energy unless they say so. The slab is Cu64, with its lowest 32 atoms held, in a cell of 0.90 nm² by 22.5 Å, with a dipole correction. Its k-mesh is 2×2 shifted for structures and 4×4 shifted for energies, which are extrapolated from a Gaussian smearing of 0.2 eV. Each energy had a search for lower electronic states. rev-vdW-DF2's also tested for a magnet, and the other methods have spin only where it found one. Wavenumbers are with the slab held still, so by the reduced mass the stretch of a bond to one of its atoms is too low, by up to about half where that atom is much the lighter. Reactants and products are each at their lowest found, and apart, from runs that aren't among those timed here. Atoms count as bonded within 1.22 times the sum of their covalent radii plus 0.1 Å, and hollows of different stacking aren't told apart.", "search": "The learned potential PET-MAD began 36 scans and 80 guesses with the bonds half made, and refined the lowest, which it also tried at 24 other places. Another learned potential climbed from 32 copies of the lowest tops. DFT tried 2 of the lowest paths, and a lower one may exist. Moves between sites and conformers are taken to be faster than the step. One calculator jumped between all these structures, which is the likely cause of any warning on its trajectory's energy.", "known_errors": ["Against 15 barriers of small molecules on Ru, Rh, Ir and NiAl, derived from measurements (three are those of functionals that match molecular beams, one of them RPBE), the mean absolute error was 0.41 eV (46% of the mean size) in rev-vdW-DF2, 0.50 (55%) in r²SCAN+rVV10, 0.35 (39%) in optB88-vdW and 0.16 (18%) in RPBE. On average rev-vdW-DF2 put the 7 from the gas 0.56 eV (77%) too low, the 5 splittings on the surface 0.29 eV (31%) too low and the 3 recombinations 0.28 eV (22%) too high. In rev-vdW-DF2, 29 differences between them of over 0.2 eV (0.87 on average) were 58% off, and 86% had the right sign. So rev-vdW-DF2 missed our pass mark (0.2 eV and 25%, with differences under 50% off and 85% right in sign). RPBE met it. Trends between faces are barely tested. No measured case had a halogen, a precursor or a large ligand, or was on Mo or a silicide.", "A random 162 steps were searched again on PET-MAD alone, about three times as hard and from another seed. In rev-vdW-DF2 its top was over 0.1 eV lower (about 14% of a typical barrier) in 24, and that much higher in 11. Only 10 of the lower ones were converged saddles that lead to the products, and those were at most 0.5 eV lower.", "As a test of the program alone, VASP made r²SCAN+rVV10 single points on the same structures for 1099 steps of smaller fragments without spin. Its barriers differed from our DFT code's by a mean 0.004 eV (0.6% of their mean size), and by at most 0.03."], "outcome": "On the lowest proposed path DFT couldn't converge this step's saddle, so the barrier is only an estimate, which may be too high or too low. The top is no stationary point: DFT relaxed it with its reacting coordinates held where PET-MAD's path was highest, and with springs on any other bond within the adsorbate that was about to part. ", "reaction_energy_eV": {"rev-vdW-DF2": 0.38, "r²SCAN+rVV10": 0.62, "optB88-vdW": 0.29, "RPBE": 0.3, "range": "0.33 eV, 83% of their mean size (0.33 eV without RPBE)", "signs": "agree"}, "in_rev-vdW-DF2": {"apart": {"SiCH3*": "Si to 3 Cu", "H*": "H to 3 Cu", "CH4*": "no bond to the slab", "Si*": "Si to 3 Cu"}, "at_the_top": {"bonds_to_the_slab_Å": {"C1–Cu(s)": [2.26, 2.38], "Si5–Cu(s)": [2.29, 2.29, 2.31], "H6–Cu(s)": [1.69, 1.73, 1.74]}, "own_bonds_Å": {"C1–H2": 1.1, "C1–H3": 1.1, "C1–H4": 1.11}, "bader_charge_e": -0.1, "bader_charges_e": {"C1": -0.31, "H2": 0.04, "H3": 0.04, "H4": 0.01, "Si5": 0.27, "H6": -0.15}, "work_function_eV": {"clean": 5.02, "with_it": 4.71}, "d_band_centre_of_the_bonded_atoms_when_clean_eV": -2.44, "largest_move_of_a_slab_atom_Å": 0.11, "structure_Å": "C1 0.00 0.00 1.90; H2 0.08 0.99 2.38; H3 -0.82 -0.55 2.39; H4 0.94 -0.54 2.15; Si5 2.56 3.01 1.70; H6 -1.26 0.81 0.93; Cu(s) -1.19 -0.66 0.10; Cu(s) 1.33 -0.66 0.05; Cu(s) 1.26 3.82 0.00; Cu(s) 2.63 1.51 -0.03; Cu(s) 3.93 3.80 0.01; Cu(s) -2.51 1.58 0.03; Cu(s) 0.08 1.58 0.10"}}, "run_times": ["a search for a fragment's poses with the learned potential PET-MAD (69 atoms): 102 s on 16 vCPUs (AMD EPYC).", "a search for a step's saddles with the learned potential PET-MAD (70 atoms): 3,557 s on 16 vCPUs (AMD EPYC).", "rev-vdW-DF2 search for a saddle and its ends in our DFT code, with the learned potential PET-MAD choosing the steps, 2 runs (70 atoms): 605 to 9,053 s each on 16 vCPUs (Intel Xeon).", "rev-vdW-DF2 relaxation of a slab in our DFT code (64 atoms): 33 s on 16 vCPUs (AMD EPYC).", "rev-vdW-DF2 single point on a slab in our DFT code, with a search for lower electronic states, 3 runs (64 to 70 atoms): 61 to 339 s each on 16 vCPUs (AMD EPYC, Intel Xeon).", "r²SCAN+rVV10 single point on a slab in our DFT code, with a search for lower electronic states, 2 runs (64 to 70 atoms): 156 to 324 s each on 16 vCPUs (AMD EPYC).", "optB88-vdW single point on a slab in our DFT code, with a search for lower electronic states, 2 runs (64 to 70 atoms): 51 to 166 s each on 16 vCPUs (AMD EPYC, Intel Xeon).", "RPBE single point on a slab in our DFT code, with a search for lower electronic states, 2 runs (64 to 70 atoms): 42 to 63 s each on 16 vCPUs (AMD EPYC).", "searches for saddles and their ends with a learned potential, and not DFT (70 atoms): 26 s on one shared H100.", "rev-vdW-DF2 force constants of an adsorbate by finite differences in our DFT code (70 atoms): 666 s on 16 vCPUs (AMD EPYC)."]}